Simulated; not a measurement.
{"formula": "K3Cu3Th2S7", "space_group": "Cmcm", "property": "an insulator's quasiparticle gap, as photoemission measures it", "method": {"name": "G₀W₀, starting from the crystal as relaxed in r²SCAN", "program": "dft", "settings": {"start": "PBE"}, "as_run": ["G₀W₀ from PBE, by the DFT code, on the structure that r²SCAN relaxed in the DFT code, with the screening's full dependence on frequency and without spin–orbit coupling or phonons. G₀W₀'s gap includes the effect of the self-energy's off-diagonal terms."], "by_quantity": ["band gap, least direct gap: G₀W₀ from PBE"], "in_general": "One step of many-body perturbation theory corrects a starting functional's band edges for screened exchange and correlation. Excitons, phonons and spin–orbit coupling, which usually lower absorption edges, are left out. Started from r²SCAN it averaged 0.1 eV above 24 simple solids' measured gaps, and started from HSE06 0.3, scattering by 0.2. Those tests extrapolated the basis, where this calculation takes the DFT code's correction for it, and their errors needn't hold where compact d or f levels form a band edge. None of these tests had the self-energy's off-diagonal terms. The DFT code calculates the quasiparticle levels. Our own scripts extrapolate them in k-points, apply the DFT code's correction for the incomplete basis and the effect of its off-diagonal terms, interpolate the corrections onto the crystal's denser bands, and for heavy atoms may estimate spin–orbit coupling from its effect in r²SCAN.", "caveats": ["One step of GW depends on its start. From PBE it usually leaves gaps too narrow, most with shallow filled d levels, or where it more than doubles PBE's gap.", "Its structure was published in Pbcn, which lies within 0.1 Å of Cmcm, the group used here."]}, "caution": "Some of these results are doubtful; see the notes after them.", "values": {"band_gap_by_G₀W₀_from_PBE_in_eV": 2.73, "least_direct_gap_by_G₀W₀_from_PBE_in_eV": 2.73, "excess_of_the_least_direct_gap_over_the_band_gap_by_G₀W₀_from_PBE_in_eV": 0}, "structure": {"cell": {"a": 4.057, "b": 14.172, "c": 24.698}, "sites": [["K", "4c", 0, 0.0693, 0.25], ["K", "8f", 0, 0.454, 0.5618], ["Cu", "4c", 0, 0.3417, 0.25], ["Cu", "8f", 0, 0.2627, 0.0372], ["Th", "8f", 0, 0.1904, 0.6418], ["S", "4c", 0, 0.7496, 0.25], ["S", "8f", 0, 0.1427, 0.532], ["S", "8f", 0, 0.1819, 0.1196], ["S", "8f", 0, 0.4346, 0.1728]], "relaxed_in": "r²SCAN", "starting_structure": "a calculated one from the Materials Project"}, "notes_on_the_results": {"notes": ["G₀W₀ from PBE, by the DFT code, on the structure that r²SCAN relaxed in the DFT code, with the screening's full dependence on frequency and without spin–orbit coupling or phonons. G₀W₀'s gap includes the effect of the self-energy's off-diagonal terms.", "Band gap by G₀W₀: 2.73 eV, direct, at the zone-boundary point k = (0, 1, 0). Other k-points, in another valley or along a flat band, lie so near an edge in energy that whether the gap is direct is too close to tell. Taken at face value, the valence band is 0.01 eV lower at Γ than at the zone-boundary point k = (0, 1, 0). Here k is in the reciprocal axes of the conventional cell.", "The off-diagonal terms bring another state to the conduction bottom.", "Convergence: 12 k-points, with the screening and the empty bands cut off at 100 eV, give an unconverged 2.19 eV between the two states that form the edges once the basis is corrected, but before the bands mix. Extrapolating the mesh, from 5 and 12 points, changes that by 0.00 eV. The DFT code's own correction for the incomplete basis, taken from two further runs on that finer mesh, one without it and one with it and with the program's own choice of bands and screening cutoff, changes it by +0.56 eV. The self-energy's off-diagonal terms, which let the bands mix, are from one more run on that mesh, with more bands, and change the gap by −0.02 eV. The numerical error is about ±0.26 eV, mostly from the basis. That error's share from the basis isn't measured for this crystal, but is taken as 40% of the correction, and at least 0.25 eV. That of the mixing is taken as 2% of the gap.", "PBE can mix the empty f levels of Th with the d levels, which the off-diagonal terms can undo. Any remark on the bands' order is for the states before they mix. The compact d and f levels of Cu and Th converge very slowly with the basis in GW, so where they form a band edge, the gap rests on the DFT code's correction for that basis, and may be off by a few tenths of an eV. Spin–orbit coupling changes r²SCAN's gap by under 0.02 eV.", "The self-energy's off-diagonal terms, which G₀W₀ usually leaves out, are included here. They change its band gap by −0.02 eV, and that figure may be off by an amount that isn't measured for this crystal. But for Th their effect is less sure, and may be overstated."], "on_the_method": {"caveats": ["PBE can mix the empty f levels of Th with the d levels, which the off-diagonal terms can undo. Any remark on the bands' order is for the states before they mix. The compact d and f levels of Cu and Th converge very slowly with the basis in GW, so where they form a band edge, the gap rests on the DFT code's correction for that basis, and may be off by a few tenths of an eV.", "The self-energy's off-diagonal terms, which G₀W₀ usually leaves out, are included here. They change its band gap by −0.02 eV, and that figure may be off by an amount that isn't measured for this crystal. But for Th their effect is less sure, and may be overstated.", "The numerical error is about ±0.26 eV, mostly from the basis. That error's share from the basis isn't measured for this crystal, but is taken as 40% of the correction, and at least 0.25 eV. That of the mixing is taken as 2% of the gap."], "uncertainty_of_the_calculation": {"band gap": "0.26 eV"}}}, "run_times": {"this_calculation": ["G₀W₀@PBE quasiparticle energies with their ground state (30 atoms, 5 k-points, 1,762 bands, 100 eV screening cutoff): 7.9 min on 16 vCPUs (AMD EPYC).", "G₀W₀@PBE quasiparticle energies with their ground state (30 atoms, 12 k-points, 1,762 bands, 100 eV screening cutoff): 25 min on 60 vCPUs (AMD EPYC).", "G₀W₀@PBE quasiparticle energies without the basis correction, with their ground state (30 atoms, 12 k-points, 1,762 bands, 100 eV screening cutoff): 99 s on 16 vCPUs (Intel Xeon).", "G₀W₀@PBE quasiparticle energies with the basis correction, with their ground state (30 atoms, 12 k-points, 1,067 bands, 100 eV screening cutoff): 2.0 min on 16 vCPUs (Intel Xeon).", "G₀W₀@PBE quasiparticle energies with the basis correction and off-diagonal terms, with their ground state (30 atoms, 12 k-points, 1,279 bands, 100 eV screening cutoff): 26 min on 16 vCPUs (Intel Xeon).", "r²SCAN single point with band energies (30 atoms, 20 k-points, bands at 3 k-points): 18 s on 4 vCPUs (AMD EPYC).", "r²SCAN+SOC single point with band energies (30 atoms, 20 k-points, with a search for the band edges over many further k-points): 84 s on 16 vCPUs (AMD EPYC).", "Together these used 35 vCPU-hours."]}}